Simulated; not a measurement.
{"formula": "Sc3Ru2Si4", "space_group": "C2/m", "property": "Mössbauer parameters", "of": {"nucleus": "99Ru"}, "method": {"name": "r²SCAN", "program": "dft", "known_error": "In our tests its isomer shifts missed 11 measured ones by 0.06 mm/s on average, of a range of 1.9."}, "notes": ["The parameters are for atoms at rest. Velocities are for the γ ray of 89.4 keV. The coupling is eQVzz, for the excited level's tabulated quadrupole moment Q of +231 mb (Stone, IAEA, INDC(NDS)-0833, 2021).", "The isomer shift is against Ru metal, from the density at the nucleus by a straight line that is fitted to the measured shifts of 11 sites. Four of those are complex ions, which we calculated in salts of our own choice. We haven't compared this nucleus's calculated couplings with measured ones."], "structure": {"cell": {"a": 10.094, "b": 4.08, "c": 7.672, "beta": 109.86}, "sites": [["Sc", "2a", 0, 0, 0], ["Sc", "4i", 0.3782, 0, 0.3046], ["Ru", "4i", 0.3222, 0, 0.6463], ["Si", "4i", 0.0906, 0, 0.4113], ["Si", "4i", 0.2773, 0, 0.9257]], "relaxed_in": "r²SCAN", "starting_structure": "a calculated one from the Alexandria database"}, "values": {"sites": {"Ru": {"isomer_shift_mm_per_s": -0.21, "quadrupole_coupling_mm_per_s": 0.39, "Vzz_1e21_V_per_m2": 5.07, "asymmetry": 0.32, "Vzz_axis": "at 85° to its shortest bond (to Si)"}}}, "ground_state": {"method": "r²SCAN", "program": "dft", "energy_above_hull_meV_per_atom": 46, "magnetic_order": "none"}, "notes_on_the_results": {"notes": ["By Löwdin's projections, Ru's d orbitals hold 7.58 electrons, and dxy + dx²−y² − (dxz + dyz)/2 − dz² is +0.08, with z along the axis of Vzz. These counts move charge from anions to cations, so they compare only between sites with like neighbours, and to about 0.03 electron. A positive imbalance makes Vzz more positive, but uneven p orbitals, which aren't counted, often outweigh it."]}, "run_times": {"this_property": ["r²SCAN single point with electric field gradients, 2 runs (9 atoms): 18 s (1,512 k-points) and 25 s (2,800 k-points) on 16 vCPUs (AMD EPYC).", "r²SCAN single point (9 atoms, 576 k-points): 10 s on 16 vCPUs (AMD EPYC).", "Together these used 14 vCPU-minutes."]}}